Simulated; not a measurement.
{"formula": "LaTiNbIr2", "space_group": "I-4m2", "property": "surface energy and work function", "of": {"face": "(1 0 1)", "terminations": ["Ti, with Ir at 0.51 Å beneath it as cut", "La, with Nb at 1.02 Å beneath it as cut"]}, "method": {"name": "r²SCAN on a slab", "program": "dft", "known_error": "In our r²SCAN tests, work functions were 0.2 eV too low on average and up to 0.7 (37 faces of 16 crystals), and five elements' mean surface energies within 21% of measurement; compounds' are untested."}, "notes": ["The surface stress is rough: in our test on one face of a metal, it went from 0.8 to 1.9 N/m with the mesh and the thickness.", "The cut breaks 15.8 La–Ir (3.39 Å), 11.8 La–Ti (3.45 Å), 7.9 Ti–Nb (3.12 Å), 3.9 La–Nb (3.45 Å), 3.9 Nb–Ir (2.57 Å) and 3.9 Ti–Ir (2.57 Å) bonds per nm², for the two new faces together.", "The slab's two sides differ, so its energy and stress are their means, and any pair of numbers is in the order of the terminations.", "The slab is bare and stoichiometric. A learned potential (PET-OMat) chose its cut and starting positions, from which r²SCAN relaxed it, with its middle held. A reconstruction may have been missed, and no other thickness was tried.", "The values leave out spin–orbit coupling."], "values": {"mean_surface_energy_J_per_m2": 1.91, "work_function_eV": [3.45, 2.75], "mean_tensile_surface_stress_averaged_over_directions_N_per_m": 2.2, "outer_atoms_move_out_from_slab_middle_A": [{"Ti": -0.11}, {"La": -0.24}]}, "structure": {"cell": {"a": 4.409, "c": 10.61}, "sites": [["La", "2a", 0, 0, 0], ["Ti", "2c", 0, 0.5, 0.25], ["Nb", "2d", 0, 0.5, 0.75], ["Ir", "4e", 0, 0, 0.3742]], "relaxed_in": "r²SCAN", "starting_structure": "a calculated one from the Alexandria database", "slab": {"atoms": 20, "thickness_A": 16.3, "surface_cell": {"a": 4.41, "b": 6.15, "gamma": 111.0}}}, "ground_state": {"method": "r²SCAN", "program": "dft", "energy_above_hull_meV_per_atom": 0, "magnetic_order": "none"}, "notes_on_the_results": {"notes": ["Another cut of this face gives 1.91 J/m², as the mean of its two sides."]}, "run_times": {"this_property": ["The learned potential PET-OMat, first guess at the structure, which DFT may not use (5 atoms): 9 s on 4 vCPUs (AMD EPYC).", "The learned potential PET-OMat, screening and relaxations of candidate slabs, 3 runs (at most 112 atoms): from 34 s (1 face) to 3.1 min (13 faces) on 16 vCPUs (AMD EPYC), summing to 4.2 min.", "r²SCAN relaxation in a fixed cell, 5 runs (cell with vacuum): from 24 s (15 atoms, 81 k-points, 5 steps) to 2.9 min (40 atoms, 36 k-points, 6 steps) on 16 vCPUs (AMD EPYC), summing to 6.8 min.", "r²SCAN single point, 7 runs: from 31 s (10 atoms, 1,040 k-points) to 2.5 min (40 atoms, 65 k-points, cell with vacuum) on 16 vCPUs, summing to 8.6 min.", "r²SCAN single point, 3 runs (5 atoms): from 34 s (13×13×13 k-mesh) to 2.3 min (2,184 k-points) on 4 vCPUs (AMD EPYC), summing to 4.5 min.", "Together these used 5.6 vCPU-hours.", "These runs were for 5 cuts of its faces together."]}}